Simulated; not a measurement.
{"formula": "BiAuO2", "space_group": "C2/m", "property": "effective masses", "method": {"name": "r²SCAN without spin–orbit coupling or phonons, as the bare bands' conductivity masses, averaged over each edge's carriers at 300 K", "program": "The DFT code and BoltzTraP2 26.3.1", "known_error": "Without spin–orbit coupling, masses in compounds of Tl, Pb, Bi, Po or At can be far off, and in our tests on two lead chalcogenides were about four times the measured ones or more."}, "notes": ["A carrier's mass is the harmonic mean over directions.", "The distance to the next band is the least at one k-point, among the states within 0.1 eV of the edge.", "Spin–orbit coupling on its heavy atoms can change the masses markedly.", "Coordinates of k are in the reciprocal axes of the conventional cell.", "The remaining notes are on the crystal's structure and ground state.", "In our tests on compounds of Rh, Ir, Pd, Pt or Au with oxygen or a halogen, the gap in r²SCAN was typically 30 to 50% narrower than HSE06's, which may itself be too wide.", "With spin–orbit coupling a gap in r²SCAN is usually too narrow, so it needn't be nearer the real one than the gap without."], "caution": "Some of these results are doubtful; see the notes after them.", "values": {"electron_mass_mₑ": 0.34, "electron_masses_by_direction_mₑ": {"at 22° from c": 0.28, "along b": 0.35, "along [101]": 0.43}, "electron_density_of_states_mass_mₑ": 0.34, "effective_density_of_conduction_states_at_300_K_per_cm3": 5e+18, "conduction_bottom_at": "Γ", "distance_to_the_next_conduction_band_eV": 1.34, "hole_mass_mₑ": 2.0, "hole_masses_by_direction_mₑ": {"at 13° from the normal to the bc plane": 1.2, "along b": 2.0, "at 13° from c": 8.7}, "hole_density_of_states_mass_mₑ": 7.4, "effective_density_of_valence_states_at_300_K_per_cm3": 5e+20, "valence_top_at": "near k = (0.45, 0.49, −0.28)", "distance_to_the_next_valence_band_eV": 0.06}, "structure": {"cell": {"a": 12.12, "b": 3.594, "c": 6.756, "beta": 99.3}, "sites": [["Bi", "4i", 0.2387, 0, 0.7373], ["Au", "2a", 0, 0, 0], ["Au", "2d", 0, 0.5, 0.5], ["O", "4i", 0.1636, 0, 0.1239], ["O", "4i", 0.3344, 0, 0.4928]], "relaxed_in": "r²SCAN", "starting_structure": "a calculated one from the Alexandria database"}, "ground_state": {"method": "r²SCAN", "program": "dft", "energy_above_hull_meV_per_atom": 89, "magnetic_order": "none"}, "notes_on_the_results": {"notes": ["HSE06 puts the valence top at zone-boundary point k = (0.5, 0.5, −0.5), so the holes' masses may differ from these.", "The remaining notes are on the crystal's structure and ground state.", "Another structure of this formula, one from the Materials Project in space group P2_1/m, lies 40 meV per atom below the crystal."]}, "run_times": {"this_property": ["r²SCAN single point with band energies, 2 runs (8 atoms, 80 k-points): 4 s (bands at 1 k-point) and 13 s (bands at 121 k-points) on 4 vCPUs (AMD EPYC).", "r²SCAN single point with band energies, 4 runs (8 atoms, 80 k-points): from 6 s (bands at 261 k-points) to 12 s (bands at 320 k-points) on 16 vCPUs (Intel Xeon), summing to 34 s.", "BoltzTraP2, band interpolation and Boltzmann transport (8 atoms, 5 bands, 627 irreducible k-points): 12 s on 4 vCPUs (AMD EPYC).", "Together these used 11 vCPU-minutes."]}}